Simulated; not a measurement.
{"fragment": "Al(CH3)3", "formula": "AlC3H9", "covered_by": "CH3*, 10 in the cell, or 8.6 a nm²", "face": "Al₃Sc(111)", "about": "Part of a network of reactions for the thermal atomic layer deposition of Al3Sc on itself. The slab was cut from the crystal at rev-vdW-DF2's lattice (a = 4.094 Å), and is 7.3 Å thick, with its lowest 50% of atoms held and Al and Sc outermost. In rev-vdW-DF2 it had the lowest surface energy of 9 endings of 5 low-index faces that aren't polar, each in its smallest cell, at chemical potentials midway between those of the film's equilibria with its two neighbouring solids. In rev-vdW-DF2's tests of this slab with Cl, CO and an adatom, a finer k-mesh than the energies' moved an energy of adsorption by up to 0.03 eV (2.3%), a wider cell (where the site was the same) by 0.04 eV (2.8%), and more held layers by 0.11 eV (7.6%), where the percentages are of those energies' mean size.", "method": "Plane-wave PAW DFT in our DFT code. rev-vdW-DF2 made the structures and vibrations, from starts that learned potentials proposed, and r²SCAN+rVV10, optB88-vdW and RPBE are single points on those structures. optB88-vdW is close kin to rev-vdW-DF2, so their agreement shows little. RPBE has no dispersion, so it binds large fragments too weakly, to the slab and to each other. A star marks what is adsorbed. Energies are electronic, with no zero-point energy unless they say so. PET-MAD ran with D3 dispersion. The slab is Al48Sc16, with its lowest 32 atoms held, in a cell of 1.16 nm² by 27.5 Å, with a dipole correction. Its k-mesh is 2×2 shifted for structures and 3×3 shifted for energies, which are extrapolated from a Gaussian smearing of 0.2 eV. Each energy had a search for lower electronic states. rev-vdW-DF2's also tested for a magnet, and the other methods have spin only where it found one. In a bond or a structure the slab's atoms are marked (s) and the layer's (l), and z is from the slab's highest atom under the layer alone. Atoms count as bonded within 1.22 times the sum of their covalent radii plus 0.1 Å, and hollows of different stacking aren't told apart. Wavenumbers are with the slab held still, so by the reduced mass the stretch of a bond to one of its atoms is too low, by up to about half where that atom is much the lighter. The layer is held still too, so the stretch of a heavy atom's bond to one of its light atoms can be several times too low. The layer's copies are spectators, and whatever the equation names is added to them. Every structure has that same count, which stay whole on the slab but are arranged anew, and its energy is taken against the layer alone, as its own search arranged it, which needn't be the lowest way. What is added can squeeze the spectators into the rest of a small cell, which can cost more than on a wide face at this coverage. Only a metal atom that is added, bare or in a complex, may bond to spectators, and not if one of its ligands is their like. Any other bond to one counts as another species, and so as another step. Whether such a layer would form, or last at a process's temperature, isn't tested here.", "the_layer_alone_in_rev-vdW-DF2": {"copies_by_their_bonds": {"C to 1 Al and 1 Sc": 10}}, "known_errors": ["Against 9 binding energies of H, O and small molecules on Ru, Rh and Ir, derived from measurements, the mean absolute error was 0.33 eV (29% of the mean size) in rev-vdW-DF2, 0.49 (43%) in r²SCAN+rVV10, 0.33 (29%) in optB88-vdW and 0.29 (25%) in RPBE. In rev-vdW-DF2, all of them were too strong. RPBE's error is mostly that of NH₃ and two alkanes, which it binds too weakly or not at all. In rev-vdW-DF2, 7 differences between them of over 0.2 eV (0.61 on average) were 25% off, and 100% had the right sign. So rev-vdW-DF2 missed our pass mark (0.2 eV and 25%, with differences under 50% off and 85% right in sign). Trends between faces are barely tested. No measured case had a halogen, a precursor or a large ligand, or was on Mo or a compound.", "In all 26 whole reactions that were checked against tabulated enthalpies (of metal halides, carbonyls and RuO₄), all four methods put the way from the gaseous precursor to the film too far uphill, by a mean 1.6 to 1.9 eV a molecule (47% to 57% of the mean size). Their spread doesn't show this error, and how it's shared among the steps is unknown.", "That check is of clean faces. Among spectators only two values were checked, water's binding among O on Ru and CO's barrier to burning among O on Rh (with 0.44 of a layer, against the measured 0.5), and the mean absolute error was 0.18 eV (20% of the mean size) in rev-vdW-DF2, 0.33 (37%) in r²SCAN+rVV10, 0.18 (21%) in optB88-vdW and 0.27 (30%) in RPBE. These are too few for a pass.", "A lower arrangement may exist. A fragment that is no step's reactant has seldom had such a start.", "Of 161 random states and tops on covered faces, a search twice as long from another seed found one lower by over 0.1 eV for 29 (18%), by 1.12 eV at most, and only a higher one for 25. It found one for 1 of the 2 that had none.", "In 14 random cases with no spin in the narrower cells, VASP's r²SCAN+rVV10 gave the saddles' heights over their two ends within 0.008 eV of this program's on average (1.0% of their mean size), and 0.04 eV at worst."], "search": "The learned potential PET-MAD relaxed 56 starts, and then 32 changes to the lowest. The starts brought the free molecule down onto the layer or into a hole in it, or took its poses from the clean face, so a lower form may lie behind a barrier. Some were set aside, as it bonded to a spectator (1 start). Another learned potential relaxed the lowest again. DFT relaxed 4 of the proposed structures.", "reaction": "Al(CH3)3(g) → Al(CH3)3*", "its_energy_eV": {"covered": {"rev-vdW-DF2": -0.61, "r²SCAN+rVV10": -0.64, "optB88-vdW": -0.78, "RPBE": 0.17, "range": "0.95 eV, 173% of their mean size (0.17 eV without RPBE)", "signs": "differ, but only by RPBE's"}, "clean": {"rev-vdW-DF2": -1.07, "r²SCAN+rVV10": -1.15, "optB88-vdW": -1.11, "RPBE": -0.2}}, "rise_from_the_clean_face_eV": {"rev-vdW-DF2": 0.46, "r²SCAN+rVV10": 0.51, "optB88-vdW": 0.33, "RPBE": 0.37, "range": "0.18 eV, 43% of their mean size (0.18 eV without RPBE)", "signs": "agree"}, "in_rev-vdW-DF2": {"bonded": "it lies clear of the slab", "bonded_on_the_clean_face": "Al to 2 Al and 1 Sc; C to 1 Sc; H to 1 Sc", "bonds_to_the_slab_Å": "none, and the nearest contact is 3.61 Å", "own_bonds_Å": {"Al1–C2": 1.97, "Al1–C6": 1.98, "Al1–C10": 1.98}, "bader_charge_e": -0.03, "bader_charges_e": {"Al1": 2.25, "C2": -0.71, "C6": -0.71, "C10": -0.71}, "work_function_eV": {"the_layer_alone": 3.47, "with_it": 3.77}, "wavenumbers_cm-1": "25 39 55 73 98 106 128 132 142 171 174 188 504 560 563 569 618 634 685 721 729 1171 1174 1186 1393 1396 1398 1404 1405 1410 2903 2910 2914 2966 2969 2978 2987 2995 2996", "to_the_nearest_spectators_Å": ["H12–H(l) 2.36", "H9–H(l) 2.40", "H9–H(l) 2.48"], "structure_Å": "Al1 0.00 0.00 4.43; C2 0.88 1.60 5.18; H3 1.96 1.65 4.93; H4 0.82 1.60 6.28; H5 0.41 2.53 4.84; C6 -1.97 -0.10 4.37; H7 -2.47 0.89 4.43; H8 -2.35 -0.70 5.22; H9 -2.34 -0.60 3.46; C10 0.95 -1.72 4.27; H11 0.64 -2.42 5.06; H12 0.70 -2.22 3.31; H13 2.05 -1.64 4.32; H(l) 0.62 -4.35 2.31; H(l) -3.92 -1.61 1.95; H(l) -2.00 -2.46 1.86"}, "notes": ["Al(CH3)3* is bound differently on the clean face (Al to 2 Al and 1 Sc; C to 1 Sc; H to 1 Sc), so the two faces' values are of unlike states."], "run_times": ["a search for a fragment's layers with the learned potential PET-MAD (128 atoms): 4,426 s on 16 vCPUs (AMD EPYC).", "anneals by molecular dynamics, and relaxations with a learned potential, and not DFT (104 atoms): 67 s on one shared H100.", "relaxations with a learned potential, and not DFT, 2 runs (104 to 117 atoms): 1 to 2 s each on one shared H100.", "rev-vdW-DF2 relaxation of a slab in our DFT code, 9 runs (104 to 117 atoms): 49 to 356 s each on 16 vCPUs (AMD EPYC, Intel Xeon).", "rev-vdW-DF2 single point on a slab in our DFT code, with a search for lower electronic states, 4 runs (104 to 117 atoms): 24 to 471 s each on 16 vCPUs (AMD EPYC, Intel Xeon).", "a search for a fragment's poses with the learned potential PET-MAD (77 atoms): 816 s on 16 vCPUs (AMD EPYC).", "a search for a fragment's poses among spectators with the learned potential PET-MAD (117 atoms): 773 s on 16 vCPUs (Intel Xeon).", "r²SCAN+rVV10 single point on a slab in our DFT code, with a search for lower electronic states, 2 runs (104 to 117 atoms): 129 to 214 s each on 16 vCPUs (Intel Xeon).", "optB88-vdW single point on a slab in our DFT code, with a search for lower electronic states, 2 runs (104 to 117 atoms): 31 to 139 s each on 16 vCPUs (AMD EPYC, Intel Xeon).", "RPBE single point on a slab in our DFT code, with a search for lower electronic states, 2 runs (104 to 117 atoms): 23 to 27 s each on 16 vCPUs (AMD EPYC).", "rev-vdW-DF2 force constants of an adsorbate by finite differences in our DFT code, 3 runs (117 atoms): 304 to 374 s each on 16 vCPUs (AMD EPYC, Intel Xeon)."]}